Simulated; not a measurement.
{"formula": "Cs3AuHF", "space_group": "P2_1/m", "property": "effective masses", "method": {"name": "r²SCAN+rVV10 without spin–orbit coupling or phonons, as the bare bands' conductivity masses, averaged over each edge's carriers at 300 K", "program": "The DFT code and BoltzTraP2 26.3.1", "known_error": "In our tests against HSE06 with spin–orbit coupling, r²SCAN's mean masses were 8% off for the electrons of 12 semiconductors and 13% off for the holes of nine, which were mostly too light."}, "notes": ["A carrier's mass is the harmonic mean over directions.", "The distance to the next band is the least at one k-point, among the states within 0.1 eV of the edge.", "Spin–orbit coupling on its heavy atoms can change the masses markedly.", "Coordinates of k are in the reciprocal axes of the conventional cell.", "The remaining notes are on the crystal's structure and ground state.", "In our tests on compounds of Rh, Ir, Pd, Pt or Au with oxygen or a halogen, the gap in r²SCAN+rVV10 was typically 30 to 50% narrower than HSE06's, which may itself be too wide."], "caution": "The crystal's structure or ground state is in some doubt; see the notes after the results.", "structure": {"cell": {"a": 8.05, "b": 4.599, "c": 11.457, "beta": 103.01}, "sites": [["Cs", "2e", 0.0634, 0.25, 0.1627], ["Cs", "2e", 0.5312, 0.25, 0.1547], ["Cs", "2e", 0.7122, 0.25, 0.526], ["Au", "2e", 0.1568, 0.25, 0.6852], ["H", "2e", 0.7394, 0.25, 0.9428], ["F", "2e", 0.3756, 0.25, 0.3527]], "relaxed_in": "r²SCAN+rVV10", "starting_structure": "a calculated one from the Alexandria database"}, "values": {"electron_mass_mₑ": 0.61, "electron_masses_by_direction_mₑ": {"along b": 0.36, "normal to the ab plane": 0.84, "along a": 1.0}, "electron_density_of_states_mass_mₑ": 1.1, "effective_density_of_conduction_states_at_300_K_per_cm3": 2.7e+19, "conduction_bottom_at": "zone-boundary point k = (0, 0.5, 0.5)", "distance_to_the_next_conduction_band_eV": 0.0, "hole_mass_mₑ": 2.5, "hole_masses_by_direction_mₑ": {"along b": 1.2, "along a": 3.2, "normal to the ab plane": 34}, "hole_density_of_states_mass_mₑ": 4.9, "effective_density_of_valence_states_at_300_K_per_cm3": 2.7e+20, "valence_top_at": "near k = (0, 0.47, 0.08)", "distance_to_the_next_valence_band_eV": 0.0}, "ground_state": {"method": "r²SCAN+rVV10", "program": "dft", "energy_above_hull_meV_per_atom": 57, "magnetic_order": "none"}, "notes_on_the_results": {"notes": ["Two bands meet at the conduction bottom, to within 5 meV.", "The remaining notes are on the crystal's structure and ground state.", "The crystal's relaxation moved far from the starting structure."]}, "run_times": {"this_property": ["r²SCAN+rVV10 single point with band energies, 6 runs (12 atoms, 24 k-points): from 14 s (bands at 39 k-points) to 32 s (bands at 259 k-points) on 16 vCPUs, summing to 2.4 min.", "r²SCAN+rVV10 single point with band energies (12 atoms, 24 k-points, bands at 2 k-points): 17 s on 4 vCPUs (Intel Xeon).", "BoltzTraP2, band interpolation and Boltzmann transport (12 atoms, 4 bands, 771 irreducible k-points): 19 s on 4 vCPUs (Intel Xeon).", "Together these used 41 vCPU-minutes."]}}